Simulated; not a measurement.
{"formula": "Tl4Nb2O7", "space_group": "P-3m1", "property": "effective masses", "method": {"name": "r²SCAN+rVV10 without spin–orbit coupling or phonons, as the bare bands' conductivity masses, averaged over each edge's carriers at 300 K", "program": "The DFT code and BoltzTraP2 26.3.1", "known_error": "In our tests against HSE06 with spin–orbit coupling, r²SCAN's mean masses were 8% off for the electrons of 12 semiconductors and 13% off for the holes of nine, which were mostly too light."}, "notes": ["A carrier's mass is the harmonic mean over directions.", "The distance to the next band is the least at one k-point, among the states within 0.1 eV of the edge.", "Spin–orbit coupling on its heavy atoms can change the masses markedly.", "The remaining notes are on the crystal's structure and ground state.", "The gap in r²SCAN+rVV10 is typically 20 to 30% too narrow, by our tests."], "values": {"electron_mass_mₑ": 0.46, "electron_masses_by_direction_mₑ": {"in the ab plane": 0.41, "along c": 0.6}, "electron_density_of_states_mass_mₑ": 0.73, "effective_density_of_conduction_states_at_300_K_per_cm3": 1.6e+19, "conduction_bottom_at": "K", "distance_to_the_next_conduction_band_eV": 1.16, "hole_mass_mₑ": 0.72, "hole_masses_by_direction_mₑ": {"in the ab plane": 0.65, "along c": 0.9}, "hole_density_of_states_mass_mₑ": 0.7, "effective_density_of_valence_states_at_300_K_per_cm3": 1.5e+19, "valence_top_at": "Γ", "distance_to_the_next_valence_band_eV": 1.02}, "structure": {"cell": {"a": 6.131, "c": 7.877}, "sites": [["Tl", "2d", "1/3", "2/3", 0.1034], ["Tl", "2d", "1/3", "2/3", 0.5726], ["Nb", "2c", 0, 0, 0.2443], ["O", "1a", 0, 0, 0], ["O", "6i", 0.1636, 0.8364, 0.3161]], "relaxed_in": "r²SCAN+rVV10", "starting_structure": "a calculated one, made by putting other elements into a structure from the Materials Project or the Crystallography Open Database and relaxing it with the learned potential PET-OMat"}, "ground_state": {"method": "r²SCAN+rVV10", "program": "dft", "energy_above_hull_meV_per_atom": 47, "magnetic_order": "none"}, "run_times": {"this_property": ["r²SCAN+rVV10 single point with band energies (13 atoms, 36 k-points, bands at 38 k-points): 8 s on 4 vCPUs (Intel Xeon).", "r²SCAN+rVV10 single point with band energies, 4 runs (13 atoms, 36 k-points): from 11 s (bands at 320 k-points) to 14 s (bands at 216 k-points) on 16 vCPUs (AMD EPYC), summing to 50 s.", "BoltzTraP2, band interpolation and Boltzmann transport (13 atoms, 3 bands, 422 irreducible k-points): 4 s on 4 vCPUs (AMD EPYC).", "Together these used 14 vCPU-minutes."]}}